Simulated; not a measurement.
{"formula": "PdHf3S6", "space_group": "R-3", "property": "band gap", "method": {"name": "HSE06, without phonons or spin–orbit coupling, but for the values that name the coupling", "program": "dft", "known_error": "In our tests on nine compounds of Pd, Pt or Ir without moments, none an oxide, fluoride or chloride, HSE06 missed the measured gap by 0.3 eV on average, either way."}, "notes": ["The change that spin–orbit coupling makes to the gap is from HSE06 made self-consistent with it.", "Coordinates of k are in the reciprocal axes of the conventional cell."], "caution": "Some of these results are doubtful; see the notes after them.", "structure": {"cell": {"a": 6.283, "c": 18.069}, "sites": [["Pd", "3a", 0, 0, 0], ["Hf", "3b", 0, 0, 0.5], ["Hf", "6c", 0, 0, 0.1698], ["S", "18f", 0.0007, 0.3327, 0.5807]], "relaxed_in": "r²SCAN", "starting_structure": "a calculated one from the Alexandria database"}, "values": {"band_gap_eV": 0.1, "gap_type": "direct", "valence_top_at": "zone-boundary point k = (0.5, 0, 0.5)", "conduction_bottom_at": "zone-boundary point k = (0.5, 0, 0.5)", "least_direct_gap_eV": 0.1, "band_gap_with_spin_orbit_eV": 0.09, "least_direct_gap_with_spin_orbit_eV": 0.09}, "ground_state": {"method": "r²SCAN", "program": "dft", "energy_above_hull_meV_per_atom": 57, "band_gap_eV": 0.0, "band_gap_with_spin_orbit_eV": 0.0, "magnetic_order": "none"}, "notes_on_the_results": {"notes": ["In so narrow a gap the coupling may have inverted the bands, which this calculation doesn't check.", "The remaining notes are on the crystal's structure and ground state.", "The ground state's bands, in r²SCAN, touch or overlap only slightly, and that functional can close a real gap."]}, "run_times": {"this_property": ["HSE06 single point with band energies, 3 runs (10 atoms, 81 k-points): from 31 s (bands at 4 k-points) to 39 s (bands at 7 k-points) on 16 vCPUs (AMD EPYC), summing to 1.7 min.", "HSE06 single point (10 atoms, 81 k-points): 17 s on 16 vCPUs (AMD EPYC).", "HSE06+SOC single point with band energies, 3 runs (10 atoms, 81 k-points): from 3.1 min (bands at 3 k-points) to 3.3 min (bands at 7 k-points) on 32 vCPUs (AMD EPYC), summing to 9.8 min.", "Together these used 5.8 vCPU-hours."]}}